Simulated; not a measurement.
{"formula": "CuMnCr2O6", "space_group": "P1", "property": "magnetic ordering temperature, exchange couplings and magnons", "method": {"name": "r²SCAN linear response, with a classical Monte Carlo", "program": "The DFT code and UppASD 6.0.2", "known_error": "On insulators it came within a fifth of the measured ordering temperature for 10 of 16 in our first test, but within a quarter for only 3 of 11 in a second, where it gave 0.5 to 5 times the measured one."}, "notes": ["The spins are turned slightly, with all the electrons free to relax, and the energy is mapped on E = −Σ J e·e over pairs of unit vectors, so a positive J favours parallel spins.", "The response is on a k-mesh of 900 points, with 112 empty bands and a smearing of 0.1 eV.", "The response leaves out the U with which the crystal was relaxed.", "The Curie–Weiss temperature is much rougher than an ordering temperature, and can have the wrong sign where couplings compete.", "An element's sites are numbered as they come in the structure.", "The remaining notes are on the crystal's structure and ground state.", "In our tests on ten oxides and oxychlorides of divalent Cu, the gap in r²SCAN with a U missed measured ones by 0.4 eV on average, and was from 1.0 too narrow to 0.4 too wide.", "r²SCAN+U can choose the wrong magnetic order, or give one to a crystal that really has none.", "Where Cu is beyond divalent, the gap and the moments can be false: r²SCAN with a U gave both to LaCuO₃, whose films are paramagnetic metals (Wang et al., arXiv:2504.07369, 2025).", "With a U, an order of the d orbitals can distort a crystal far more than it really does."], "caution": "The crystal's structure or ground state is in some doubt; see the notes after the results.", "values": {"curie_temperature_K": null}, "structure": {"cell": {"a": 4.926, "b": 4.991, "c": 5.307, "alpha": 91.51, "beta": 116.51, "gamma": 119.19}, "sites": [["Cu", "1a", 0, 0, 0], ["Mn", "1a", 0.973, 0.4879, 0.4631], ["Cr", "1a", 0.5799, 0.2958, 0.8715], ["Cr", "1a", 0.5915, 0.7998, 0.3891], ["O", "1a", 0.0851, 0.6755, 0.1823], ["O", "1a", 0.085, 0.8863, 0.6733], ["O", "1a", 0.4496, 0.5748, 0.6611], ["O", "1a", 0.5033, 0.4122, 0.1842], ["O", "1a", 0.7744, 0.2108, 0.6549], ["O", "1a", 0.775, 0.0923, 0.1768]], "relaxed_in": "r²SCAN+U (U = 3 eV on Cu, 1.7 eV on Mn and 1 eV on Cr)", "starting_structure": "a calculated one from the Alexandria database"}, "ground_state": {"method": "r²SCAN+U", "program": "dft", "energy_above_hull_meV_per_atom": 19, "magnetic_order": "ferrimagnetic"}, "notes_on_the_results": {"notes": ["Since this calculation closes the gap, none of the figures below is given as a value.", "In this calculation it is a metal, although the ground state has a gap, so what follows are a metal's couplings and may be far from the insulator's. Its spins are Mn 2.77, Cr1 2.85 and Cr2 2.35 μB, with what they induce around them. The moments on Cu (0.58 μB) and O6 (0.11 μB) count as induced, and not as spins.", "The chief couplings in meV, each with the first atom's number of such neighbours: Mn–Cr1 +3.42 (1 at 2.67 Å), −0.17 (1 at 3.38 Å), +2.79 (1 at 3.42 Å), +7.05 (1 at 3.45 Å); Mn–Cr2 +2.72 (2 at 2.89 Å), +7.97 (1 at 2.91 Å); Cr1–Cr2 +5.36 (2 at 3.63 Å), +2.95 (1 at 3.63 Å), +4.45 (1 at 3.73 Å), +3.47 (1 at 3.75 Å). They are chosen by strength, number and nearness, and the strongest left out is Cr1–Cr2 +3.43 (1 at 3.55 Å).", "All of one atom's couplings add up to: Mn +49.7, Cr1 +39.0, Cr2 +71.9 meV. The model fades them out between 7 and 14 Å, and each sum is of the faded ones, though the chief couplings are given whole. Couplings that aren't listed change these sums markedly.", "In the model this order is stable against every small turn, so no spiral, canting or other order lies lower.", "In a classical Monte Carlo (UppASD) it orders at 182 K, against 217 K in mean field. The Curie–Weiss temperature is +197 K.", "Magnons, by UppASD's linear spin-wave theory without anisotropy: their band is 70 meV wide, and the stiffness D of ħω = Dq² is 125 meV Å², the geometric mean of three principal values that run from 110 to 150. That is an exchange stiffness A of 4.1 pJ/m. The higher magnons would be broadened by the electrons' spin flips.", "The remaining notes are on the crystal's structure and ground state.", "The crystal's relaxation began in space group R3 with 10 atoms in the primitive cell, and didn't keep that symmetry."]}, "run_times": {"this_property": ["r²SCAN single point (10 atoms, 180 k-points, spin-polarised, light settings): 16 s on 16 vCPUs (AMD EPYC).", "r²SCAN single point with exchange couplings (10 atoms, 900 k-points, spin-polarised): 83 min on 16 vCPUs (AMD EPYC).", "UppASD, classical Heisenberg Monte Carlo temperature scan with the model's ground state and spin waves (3 spins and 548 couplings per cell, supercells of some thousands of spins): 28 s on 16 vCPUs (AMD EPYC).", "Together these used 22 vCPU-hours."]}}